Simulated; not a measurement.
{"formula": "AlSiP3", "space_group": "Pnma", "property": "Seebeck coefficient against doping and temperature", "of": {"carriers": "holes"}, "method": {"name": "Boltzmann equation at a constant relaxation time, on r²SCAN's bands with spin–orbit coupling", "program": "The DFT code and BoltzTraP2 26.3.1", "known_error": "In our tests on 18 doped crystals with gaps under 1 eV in r²SCAN, it missed 76 measured coefficients by 24 μV/K in the median, and nine in ten by under 100. Our checks add no k-points between the lines that a note describes, so a value can occasionally be off by several times what they show, above all where many bands cross near an edge, as in a supercell."}, "notes": ["The undoped values hang on the gap, and the coefficient above all on the assumption that electrons and holes have the same relaxation time. At 300 K they hold only for a perfect crystal, since a real one's defects can outnumber so few carriers.", "Each mass is that of one parabolic band with as many holes and the same conductivity or Seebeck coefficient. Those are of the holes alone, and count the undoped crystal's own among them.", "While one sign of carrier conducts, the coefficient depends on how the relaxation time changes with energy, and not on its length. The second set of values has scattering in proportion to the density of states, which in doped crystals missed measurements by more, nearly always falling short, and sometimes had the wrong sign.", "The highest power factor is sought among the dopings of 10¹⁷ to 10²¹ per cm³ that give the coefficient the carriers' own sign, and leave the Fermi level within 0.5 eV of the gap.", "Doping only moves the Fermi level in the static crystal's bands, which is crude at 10²¹ per cm³. Phonon drag and polarons are left out, and whether the crystal can be so doped or so heated isn't calculated."], "caution": "Some of these results are doubtful; see the notes after them.", "structure": {"cell": {"a": 5.886, "b": 9.886, "c": 6.114}, "sites": [["Al", "4a", 0, 0, 0], ["Si", "4c", 0.0001, 0.25, 0.4378], ["P", "4c", 0.1136, 0.25, 0.0878], ["P", "8d", 0.1101, 0.0588, 0.6068]], "relaxed_in": "r²SCAN", "starting_structure": "a measured one from the Crystallography Open Database"}, "values": {"net_doping_per_cm3": [1e+18, 1e+19, 1e+20, 1e+21], "seebeck_coefficient_microvolt_per_K": {"300 K": [509, 314, 136, 18], "600 K": [444, 389, 197, 39], "900 K": [14, 322, 232, 60]}, "seebeck_coefficient_with_scattering_by_density_of_states_microvolt_per_K": {"300 K": [454, 262, 114, 8], "600 K": [231, 357, 178, 16], "900 K": [-169, 190, 210, 27]}, "seebeck_coefficient_by_axis_microvolt_per_K": {"a": {"300 K": [504, 309, 131, 14], "600 K": [432, 383, 191, 29], "900 K": [-13, 307, 224, 45]}, "b": {"300 K": [446, 250, 85, 27], "600 K": [-197, 332, 176, 65], "900 K": [-410, -185, 223, 112]}, "c": {"300 K": [518, 322, 142, 21], "600 K": [514, 396, 202, 44], "900 K": [197, 378, 238, 67]}}, "conductivity_over_relaxation_time_1e18_per_ohm_m_s": {"300 K": [0.06, 0.6, 5.8, 48], "600 K": [0.07, 0.58, 5.7, 47], "900 K": [0.41, 0.67, 5.5, 46]}, "conductivity_over_relaxation_time_by_axis_1e18_per_ohm_m_s": {"a": {"300 K": [0.086, 0.85, 8.0, 58], "600 K": [0.096, 0.78, 7.6, 56], "900 K": [0.56, 0.89, 7.1, 53]}, "b": {"300 K": [0.006, 0.056, 0.34, 3.0], "600 K": [0.0098, 0.036, 0.3, 3.1], "900 K": [0.17, 0.087, 0.3, 3.2]}, "c": {"300 K": [0.089, 0.89, 9.1, 84], "600 K": [0.1, 0.91, 9.1, 83], "900 K": [0.48, 1.0, 9.0, 81]}}, "undoped_seebeck_coefficient_microvolt_per_K": {"300 K": -161, "600 K": -77, "900 K": -51}, "undoped_seebeck_coefficient_with_scattering_by_density_of_states_microvolt_per_K": {"300 K": -625, "600 K": -323, "900 K": -209}, "undoped_seebeck_coefficient_by_axis_microvolt_per_K": {"a": {"300 K": -158, "600 K": -96, "900 K": -77}, "b": {"300 K": -860, "600 K": -532, "900 K": -414}, "c": {"300 K": 154, "600 K": 143, "900 K": 136}}, "undoped_conductivity_over_relaxation_time_1e18_per_ohm_m_s": {"300 K": 0.0001, "600 K": 0.044, "900 K": 0.41}, "undoped_conductivity_over_relaxation_time_by_axis_1e18_per_ohm_m_s": {"a": {"300 K": 0.00015, "600 K": 0.062, "900 K": 0.57}, "b": {"300 K": 5.2e-05, "600 K": 0.021, "900 K": 0.2}, "c": {"300 K": 0.00011, "600 K": 0.049, "900 K": 0.46}}, "undoped_carriers_of_each_sign_per_cm3": {"300 K": 700000000000000.0, "600 K": 3.1e+17, "900 K": 3e+18}, "fermi_level_below_the_valence_band_top_eV": {"300 K": [-0.08, -0.02, 0.06, 0.37], "600 K": [-0.22, -0.11, 0.03, 0.36], "900 K": [-0.29, -0.2, -0.01, 0.35]}, "conductivity_mass_in_electron_masses": {"300 K": [0.47, 0.47, 0.48, 0.58], "600 K": [0.49, 0.49, 0.5, 0.6], "900 K": [0.51, 0.51, 0.52, 0.62]}, "seebeck_mass_in_electron_masses": {"300 K": [1.1, 1.1, 1.1, 0.61], "600 K": [1.0, 1.0, 1.0, 0.65], "900 K": [0.94, 0.94, 0.91, 0.67]}, "highest_power_factor_over_relaxation_time_1e10_W_per_m_K2_s": {"300 K": 11, "600 K": 23, "900 K": 33}, "doping_at_that_power_factor_per_cm3": {"300 K": 9e+19, "600 K": 2e+20, "900 K": 2e+20}, "seebeck_coefficient_at_that_power_factor_microvolt_per_K": {"300 K": 144, "600 K": 163, "900 K": 169}, "gap_of_these_bands_eV": 0.52}, "ground_state": {"method": "r²SCAN", "program": "dft", "energy_above_hull_meV_per_atom": 12, "magnetic_order": "none"}, "notes_on_the_results": {"notes": ["The undoped crystal's own electrons and holes change the coefficient by 10 μV/K or more up to 10¹⁸ per cm³ at 600 K and up to 10¹⁹ at 900 K, and the second set's often at heavier doping and lower temperature too. Those values hang on the gap, and on giving electrons and holes the same relaxation time. r²SCAN usually makes a gap too narrow. HSE06 gives these bands a gap of 0.87 eV.", "The bands have a gap of 0.52 eV, against a gap of 0.52 eV without spin–orbit coupling.", "Within 0.3 eV of their top, the valence bands have maxima at the zone-boundary point k = (0, 0.5, 0) (one valley, shared by 2 bands). Here k is in the reciprocal axes of the conventional cell. Valleys with a barrier of under 15 meV between them count as one. Where two bands cross, the interpolation can make the crossing look like a valley.", "The sums count the calculated bands' states within 1.2 eV of the band edges, with BoltzTraP2's limit on the Fermi function's argument (fd._FD_XMAX) set to 60. For the second set, our script finds the mean squared velocity at each energy in bins of 0.005 meV, on up to eight randomly shifted k-meshes.", "BoltzTraP2 interpolated the bands from 475 k-points that symmetry leaves distinct, and misses further points near the edges by about 1 meV. The crystal's lattice planes lie up to 9.9 Å apart, so each k-point near a band edge was put on a line of 12 across the zone, at right angles to those planes. As a check, the sums were repeated with lines of half as many, and with a Fourier series that is smoother from one line to the next, each time with other random shifts. That changes the given tables of Seebeck coefficients and conductivities by 5% or less, with a coefficient's size taken as at least 86 μV/K and at most 500.", "The values without an axis are for grains of all orientations side by side. It can conduct under 5% as well along b as it does at best, so the coefficient there is of little use, and a few carriers of the other sign can set it.", "The remaining notes are on the crystal's structure and ground state.", "At its size, the gap in r²SCAN is typically 20 to 40% too narrow, by our tests, and can be under half the real one."]}, "run_times": {"this_property": ["r²SCAN+SOC single point with band energies, 6 runs (20 atoms, 75 k-points): from 14 s (bands at 9 k-points) to 1.9 min (bands at 131 k-points) on 16 vCPUs, summing to 5.4 min.", "BoltzTraP2, band interpolation and Boltzmann transport, 3 runs (20 atoms, 8 bands): from 9 s to 14 s (both of those: 475 irreducible k-points) on 4 vCPUs (Intel Xeon), summing to 36 s.", "BoltzTraP2, band interpolation and search for valleys (20 atoms, 8 bands, 220 irreducible k-points): 5 s on 4 vCPUs (Intel Xeon).", "Together these used 89 vCPU-minutes."]}}